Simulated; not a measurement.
{"formula": "IrPd2Al4", "space_group": "Cmmm", "property": "plasma frequency and Fermi velocity", "method": {"name": "r²SCAN", "program": "The DFT code and BoltzTraP2 26.3.1", "known_error": "In our tests on 28 metals, its plasma frequencies missed the measured ones by 13% in the median and were mostly too high, most of all in the magnets Fe and FeSn, at 1.7 and 2.6 times the measured."}, "notes": ["BoltzTraP2 interpolated the bands from 324 irreducible k-points. The sums over the Fermi surface are at 300 K, without spin–orbit coupling. The plasma frequency is Drude's, unscreened. All electrons are taken to have one mean free path λ, which isn't calculated. Correlations that make electrons heavier are left out."], "values": {"plasma_frequency_eV": 5.15, "rms_fermi_velocity_1e5_m_per_s": 7.6, "resistivity_times_mean_free_path_1e-16_ohm_m2": 14.6, "lowest_plasma_frequency_eV": 4.62, "highest_plasma_frequency_eV": 5.47, "resistivity_times_mean_free_path_along_best_axis_1e-16_ohm_m2": 12.7, "resistivity_times_mean_free_path_along_worst_axis_1e-16_ohm_m2": 18.4}, "structure": {"cell": {"a": 5.996, "b": 8.424, "c": 4.219}, "sites": [["Ir", "2a", 0, 0, 0], ["Pd", "4j", 0, 0.2427, 0.5], ["Al", "4e", 0.25, 0.25, 0], ["Al", "4h", 0.2669, 0, 0.5]], "relaxed_in": "r²SCAN", "starting_structure": "a calculated one from the Alexandria database"}, "ground_state": {"method": "r²SCAN", "program": "dft", "energy_above_hull_meV_per_atom": 63, "magnetic_order": "none"}, "notes_on_the_results": {"notes": ["The plasma frequency is 5.47 eV along a, 5.33 along c and 4.62 along b, with a root mean square of 5.15. On their own k-mesh, these sums have 0.27 states per eV and atom at the Fermi level.", "The resistivity times λ is 12.7 × 10⁻¹⁶ Ω m² along c, 13.7 along a and 18.4 along b, with a harmonic mean of 14.6."]}, "run_times": {"this_property": ["r²SCAN single point with band energies (7 atoms, 420 k-points, bands at 128 k-points): 13 s on 4 vCPUs (AMD EPYC).", "r²SCAN single point with band energies, 2 runs (7 atoms, 420 k-points): 8 s (bands at 324 k-points) and 9 s (bands at 320 k-points) on 16 vCPUs (AMD EPYC).", "BoltzTraP2, band interpolation and Boltzmann transport, 2 runs (7 atoms, 4 bands): 10 s (128 irreducible k-points) and 10 s (324 irreducible k-points) on 4 vCPUs (Intel Xeon).", "Together these used 6.7 vCPU-minutes."]}}